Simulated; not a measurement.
{"film": "amorphous In–Ga–Zn oxide (In:Ga:Zn = 2:1:2)", "defect": "one added H", "series": "Added H atoms in amorphous In–Ga–Zn oxide (In:Ga:Zn = 2:1:2), from site to site", "method": "Plane-wave PAW DFT in our DFT code, at the one k-point (¼, ¼, ¼) and at the film's own fixed lattice. r²SCAN found the structures, with the middle of a smooth cutoff at 330 eV in the searches and then at 540 eV. HSE06, DD-PBE0 and HISS are single points at those structures, at 510 eV. DD-PBE0 has 1/ε∞ = 0.265 of exact exchange, by the film's calculated ε∞, and HISS is a double range-separated hybrid. An even number of electrons was relaxed without spin, and then tested for a lower magnetic state in r²SCAN, but in the hybrids only at saddles with a narrow gap. \"HSE06, relaxed\" is no single point, but has each structure converged again in HSE06. At each charge DFT relaxed starting structures about the site, and for a full shell that stayed there a learned potential proposed more. The lowest form at the site was taken, which needn't be the lowest in the cell. Where hops were searched, it then settled, step by step, into any lower minimum that it reaches with its electrons kept, either over less than 0.2 eV or, if that minimum is no hop away, by a way no higher than its lowest hop. Values are for the settled form unless they say otherwise. H was searched throughout one sphere, of radius 3.5 Å about an O, so its forms lie at different places. At +1 it's a hydroxyl. At −1 it was searched as H⁻ on metal, and separately as a hydroxyl beside two electrons that metals trap within 4.2 Å of the H, and a level takes the lower of those in each method unless it says otherwise. That second search mostly began by drawing two metals together as the O between them made way. It had no learned potential, hops or settling, so how fast its form arises is unknown, and charge 0 wasn't started from it. A hop moves an O or H by over 1.5 Å to another site, or changes what an H is bonded to. It keeps any trapped electrons at every minimum and saddle on its way, and in r²SCAN has a barrier back of at least 0.15 eV. Its barrier is r²SCAN's highest saddle over the start, with no zero-point energy or correction for images. Where it has several, those within 0.1 eV of that one were tested too, and some lower ones, as where its prefactor is large. Its rate adds the waiting time over any of them that lengthens the wait by a quarter or more in some method. An untested one may still be the slowest. A rate is along that one way, and counts no time in any minimum but the start. A hop's end may fall further. A single hop may be undone, so these aren't the activation energies of diffusion. Climbing-image nudged elastic bands (NEBs) ran towards the likeliest neighbouring minima. A saddle was sought at each hump, and any that converged was relaxed down both sides, until saddles, or NEBs with no hump, joined the two ends, or a few rounds had run. The lowest hops found are given, with each sort of end in turn. Rates are from harmonic transition-state theory with quantum modes and no thermal expansion, times Skodje and Truhlar's tunnelling factor for a parabolic barrier. A prefactor is one saddle's rate divided by exp(−barrier/kT), so it includes the zero-point energy, which the barrier leaves out. Every method's rate has r²SCAN's prefactor, in which any other mode within 15 cm⁻¹ of zero counts as 15. The modes are the whole cell's, at the lower cutoff. Structures and charges are r²SCAN's. In, Ga and Zn count as bonded to O within 2.65, 2.35 and 2.5 Å, and to H within 2.45, 2.2 and 2.25. A bond to O is broken or made if it passes that by 0.15 Å on both sides. Coordinates are in Å from the O, the vacant site, the H or the middle of two H.", "film's_making": "The film is modelled by 7 cubic, periodic and stoichiometric cells of 161 atoms, with no surface and no hydrogen of their own. A learned potential cooled each from a melt, at 10 K/ps from 1,900 to 700 K, at no pressure. 1 more of this film's cells was dropped for beginning to crystallise. r²SCAN relaxed the cells to zero pressure, though a cube keeps a shear stress of about 1 GPa, and aged them: it put a vacancy (neutral, and +2) or a proton at each O, or a hydride beside each metal atom, relaxed, undid that and relaxed again, and kept any form that was over 0.04 eV lower with no O–O or metal–metal bond. A wider search can still find lower ones. A sputtered or ALD film isn't made so, and its structure may differ.", "known_errors": "At 34 sites r²SCAN's search was repeated with twice the effort and another seed. Of their 50 lowest barriers, 37 stayed within 0.05 eV. The rest moved by a median of 24%, and three several-fold, mostly as the defect began in another form. At the full cutoff and with opposite finite differences, 12 hops' r²SCAN prefactors moved by 0.08 of a decade (root mean square; 20%), but the harmonic approximation itself wasn't tested. Converged again in cells eight times as large, in r²SCAN at the lower cutoff, 61 barriers moved by 0.10 eV (root mean square; 12% of their mean), and most where the defect rearranges the film widely. Nine more had saddles whose filled level lay over r²SCAN's conduction edge or within 0.3 eV of it, and at least four of those ionised. Even with their electrons kept at the defect, the nine fell by 25% on average (17% in HSE06 at those structures), and two by over 75%. At the same structures, 31 r²SCAN barriers differed in VASP by 0.05 eV (root mean square; 6%). Against the RPA at the same structures, 36 barriers of defects with H were on average 12% lower in r²SCAN, and 7 to 8% in HSE06 and DD-PBE0, while HISS's scattered by 12%. For 24 of bare vacancies, the root mean square difference was 5% in HSE06 and DD-PBE0, 10% in r²SCAN and 14% in HISS. ", "lab_check": "We found no measurement of single hops in a film, or of H⁻'s, so only H⁺'s long-range diffusion was tested. For H⁺ in crystalline In₂O₃, HSE06's diffusivity at 450 °C was 6 times the measured one, within our bar of 30 times, but its activation energy was 44% (0.21 eV) too high, which misses our bar of 25%. In amorphous InGaZnO₄, HSE06's diffusivity (a geometric mean of eight cells) was off from four measured ones by a factor of 12 (from the logarithms' root mean square), within the bar of 30, being about 12 times too low at 100 °C and 19 times too high at 400. Its activation energy was 54% (0.44 eV) over the slope through those four, which misses the bar of 25%, and the other methods' were 46 to 68% over. The search was widened after the first comparison, in which HSE06 had a factor of 14 and 61%. The four are from one study, by way of a later paper's figure, of films rich in H whose ratio we took to be 1:1:1, and don't lie on one line: deuterium's slope up to 200 °C is 0.89 eV, and H's from 300 °C is 1.29. In crystalline ZnO, where we set no bar as measured slopes disagree, HSE06's diffusivity at 300 °C was about 85 times two measured ones, which traps may lower. Models of films' anneals and transistors' drift that were built on like calculations have missed their tests against measurements.", "cell": {"atoms": "In28 Ga14 Zn28 O91", "side_Å": 12.82, "film's_density_g/cm³": 6.03}, "site": "cell 6, site 117, an O that was chosen at random, apart from its cell's others", "charges": [{"charge": "+1", "start": {"hydrogen_is": "a hydroxyl", "hydrogen": [{"nearest_O_Å": 0.998, "next_O_Å": 1.61, "between_those_O_Å": 2.61, "nearest_O's_metals": "Zn at 2.07 Å (4 O), In at 2.13 Å (6 O), In at 2.19 Å (5 O)", "Bader_charge_e": 0.61}]}, "search": "18 relaxations at neighbouring places, 26 NEBs and 25 saddles", "hops": [{"hop": "the proton moves to another O", "saddles_on_the_way": 2, "H_moves_Å": [2.66], "film's_change": {"furthest_move": "Zn by 0.90 Å", "move_over_0.5_Å": "1 Zn and 1 O", "bonds_broken": "1 In–O and 1 Zn–O", "bonds_made": "1 In–O and 1 Zn–O"}, "saddle": {"its_unstable_mode_moves_most": "H", "hydrogen": [{"nearest_O_Å": 1.232, "next_O_Å": 1.24, "between_those_O_Å": 2.46, "nearest_O's_metals": "Ga at 1.84 Å (4 O), Ga at 1.86 Å (4 O)", "Bader_charge_e": 0.62}], "atoms_within_3.5_Å_of_the_moving_H_xyz": "H 0.00 0.00 0.00; O -0.30 -1.18 0.15; O 0.18 1.17 -0.36; Zn 1.25 0.27 -1.99; Ga -2.10 -1.15 0.55; Ga 0.96 -2.47 -0.32; In -1.54 1.34 -1.74; O -0.61 -0.44 -2.58; Ga 0.58 2.55 0.89; O 2.15 -1.31 -1.22; O -2.81 0.02 -0.71; O 0.32 1.86 2.59; O -2.13 -0.58 2.32; O 2.70 0.09 1.78; Zn 3.39 -0.71 0.17", "imaginary_wavenumber_cm⁻¹": 931}, "end": {"hydrogen_is": "a hydroxyl", "hydrogen": [{"nearest_O_Å": 0.968, "next_O_Å": 2.74, "between_those_O_Å": 3.38, "nearest_O's_metals": "Ga at 1.89 Å (4 O), In at 2.21 Å (5 O)", "Bader_charge_e": 0.59}]}, "end_over_the_start_eV": {"r²SCAN": 0.24, "HSE06": 0.31, "DD-PBE0": 0.32, "HISS": 0.38, "HSE06, relaxed": 0.31}, "barrier_eV": {"r²SCAN": 0.94, "HSE06": 1.1, "DD-PBE0": 1.14, "HISS": 1.42, "HSE06, relaxed": 1.1}, "barrier's_range_across_methods": {"eV": 0.48, "percent_of_their_mean": 42}, "repeats": [{"method": "Exact exchange with RPA correlation in our DFT code, on r²SCAN's orbitals, with a screening cutoff of 200 eV and at the same k-point and structures. The program warns of so coarse a mesh, but in one InGaZnO₄ cell a 2×2×2 one moved a level and two barriers by under 0.01 eV (about 1% of a barrier).", "barrier_eV": 1.09}], "zero-point_change_eV": -0.2, "other_saddles_that_slow_it": [{"over_r²SCAN's_highest_eV": {"r²SCAN": -0.05, "HSE06": -0.11, "DD-PBE0": -0.13, "HISS": -0.24}, "imaginary_wavenumber_cm⁻¹": 338, "zero-point_change_eV": -0.08, "prefactor_THz": {"100 °C": 49.0, "250 °C": 39.0, "400 °C": 37.0}}], "rates": {"100 °C": {"prefactor_THz": 770.0, "log10_of_the_rate_per_second": {"r²SCAN": 1.6, "HSE06": -0.2, "DD-PBE0": -0.6, "HISS": -4.3, "HSE06, relaxed": -0.1}, "range_in_decades": 5.8, "H's_rate_over_D's": 1.8}, "250 °C": {"prefactor_THz": 210.0, "log10_of_the_rate_per_second": {"r²SCAN": 4.9, "HSE06": 3.5, "DD-PBE0": 3.2, "HISS": 0.7, "HSE06, relaxed": 3.6}, "range_in_decades": 4.2, "H's_rate_over_D's": 1.7}, "400 °C": {"prefactor_THz": 110.0, "log10_of_the_rate_per_second": {"r²SCAN": 6.7, "HSE06": 5.6, "DD-PBE0": 5.4, "HISS": 3.4, "HSE06, relaxed": 5.7}, "range_in_decades": 3.3, "H's_rate_over_D's": 1.6}}, "notes": ["Its rates, and H's over D's (in r²SCAN), count the other saddle given too, while the barrier and the prefactor beside them are those of r²SCAN's highest alone. A height over it is from single points at both saddles, as the search left them, with spin tested only at a narrow gap. Relaxed HSE06 takes HSE06's."]}, {"hop": "the proton moves to another O", "saddles_on_the_way": 2, "at_the_highest": "H turns on its O", "H_moves_Å": [4.05], "film's_change": {"furthest_move": "O by 0.54 Å", "move_over_0.5_Å": "1 O"}, "saddle": {"its_unstable_mode_moves_most": "H", "hydrogen": [{"nearest_O_Å": 0.966, "next_O_Å": 2.48, "between_those_O_Å": 2.83, "nearest_O's_metals": "In at 2.11 Å (6 O), In at 2.14 Å (5 O)", "Bader_charge_e": 0.52}], "atoms_within_3.5_Å_of_the_moving_H_xyz": "H 0.00 0.00 0.00; O -0.93 -0.27 -0.05; Zn 1.40 0.57 1.44; In -0.49 -1.28 -1.85; O 0.42 0.70 -2.34; In -1.83 1.31 1.08; O 2.09 1.52 -0.11; O 1.62 -1.41 1.48; O -0.11 1.33 2.31; O 1.38 -2.20 -1.19; O -1.57 2.69 -0.40; O -1.26 -2.13 2.09; Zn 2.30 1.15 -1.99; In -0.57 2.55 -2.13", "imaginary_wavenumber_cm⁻¹": 469}, "end": {"hydrogen_is": "a hydroxyl", "hydrogen": [{"nearest_O_Å": 0.986, "next_O_Å": 1.88, "between_those_O_Å": 2.61, "nearest_O's_metals": "Zn at 2.02 Å (5 O), In at 2.15 Å (5 O), In at 2.20 Å (5 O)", "Bader_charge_e": 0.62}]}, "end_over_the_start_eV": {"r²SCAN": 0.18, "HSE06": 0.22, "DD-PBE0": 0.22, "HISS": 0.28, "HSE06, relaxed": 0.22}, "barrier_eV": {"r²SCAN": 1.1, "HSE06": 1.14, "DD-PBE0": 1.15, "HISS": 1.2, "HSE06, relaxed": 1.14}, "barrier's_range_across_methods": {"eV": 0.1, "percent_of_their_mean": 9}, "zero-point_change_eV": -0.05, "other_saddles_that_slow_it": [{"over_r²SCAN's_highest_eV": {"r²SCAN": -0.07, "HSE06": -0.06, "DD-PBE0": -0.05, "HISS": 0.01}, "imaginary_wavenumber_cm⁻¹": 903, "zero-point_change_eV": -0.15, "prefactor_THz": {"100 °C": 410.0, "250 °C": 110.0, "400 °C": 58.0}}], "rates": {"100 °C": {"prefactor_THz": 71.0, "log10_of_the_rate_per_second": {"r²SCAN": -1.0, "HSE06": -1.6, "DD-PBE0": -1.7, "HISS": -2.4, "HSE06, relaxed": -1.5}, "range_in_decades": 1.4, "H's_rate_over_D's": 1.5}, "250 °C": {"prefactor_THz": 64.0, "log10_of_the_rate_per_second": {"r²SCAN": 3.1, "HSE06": 2.8, "DD-PBE0": 2.7, "HISS": 2.0, "HSE06, relaxed": 2.8}, "range_in_decades": 1.1, "H's_rate_over_D's": 1.5}, "400 °C": {"prefactor_THz": 64.0, "log10_of_the_rate_per_second": {"r²SCAN": 5.4, "HSE06": 5.1, "DD-PBE0": 5.1, "HISS": 4.5, "HSE06, relaxed": 5.1}, "range_in_decades": 1.0, "H's_rate_over_D's": 1.5}}, "notes": ["Its rates, and H's over D's (in r²SCAN), count the other saddle given too, while the barrier and the prefactor beside them are those of r²SCAN's highest alone. A height over it is from single points at both saddles, as the search left them, with spin tested only at a narrow gap. Relaxed HSE06 takes HSE06's."]}, {"hop": "the proton moves to another O", "saddles_on_the_way": 2, "H_moves_Å": [2.82], "film's_change": {"furthest_move": "In by 0.31 Å"}, "saddle": {"its_unstable_mode_moves_most": "H", "hydrogen": [{"nearest_O_Å": 1.162, "next_O_Å": 1.3, "between_those_O_Å": 2.43, "nearest_O's_metals": "Zn at 2.07 Å (4 O), In at 2.20 Å (5 O), In at 2.21 Å (6 O), In at 2.57 Å (6 O)", "Bader_charge_e": 0.6}], "atoms_within_3.5_Å_of_the_moving_H_xyz": "H 0.00 0.00 0.00; O -0.31 -0.41 -1.04; O 0.65 0.22 1.11; In 2.12 -0.50 -0.19; In -2.44 -0.30 -0.49; Zn 0.04 -1.77 1.83; O 1.09 -2.38 0.20; O -1.97 -1.30 1.41; Zn -0.65 0.94 -2.58; In -0.25 -2.57 -1.45; O -2.53 1.33 0.99; In 0.33 1.93 2.37; O 2.71 1.48 -0.85; O 0.22 2.57 -2.00; O -2.47 0.75 -2.30; Ga -2.48 0.16 2.46", "imaginary_wavenumber_cm⁻¹": 708}, "end": {"hydrogen_is": "a hydroxyl", "hydrogen": [{"nearest_O_Å": 0.98, "next_O_Å": 2.11, "between_those_O_Å": 2.96, "nearest_O's_metals": "Zn at 2.13 Å (4 O), In at 2.31 Å (6 O), In at 2.35 Å (5 O), In at 2.46 Å (6 O)", "Bader_charge_e": 0.58}]}, "end_over_the_start_eV": {"r²SCAN": 0.97, "HSE06": 0.94, "DD-PBE0": 0.93, "HISS": 0.88, "HSE06, relaxed": 0.94}, "barrier_eV": {"r²SCAN": 1.13, "HSE06": 1.17, "DD-PBE0": 1.19, "HISS": 1.29, "HSE06, relaxed": 1.17}, "barrier's_range_across_methods": {"eV": 0.16, "percent_of_their_mean": 14}, "zero-point_change_eV": -0.15, "rates": {"100 °C": {"prefactor_THz": 900.0, "log10_of_the_rate_per_second": {"r²SCAN": -0.3, "HSE06": -0.8, "DD-PBE0": -1.1, "HISS": -2.5, "HSE06, relaxed": -0.8}, "range_in_decades": 2.2, "H's_rate_over_D's": 3.3}, "250 °C": {"prefactor_THz": 330.0, "log10_of_the_rate_per_second": {"r²SCAN": 3.6, "HSE06": 3.3, "DD-PBE0": 3.1, "HISS": 2.0, "HSE06, relaxed": 3.3}, "range_in_decades": 1.6, "H's_rate_over_D's": 2.4}, "400 °C": {"prefactor_THz": 200.0, "log10_of_the_rate_per_second": {"r²SCAN": 5.8, "HSE06": 5.5, "DD-PBE0": 5.4, "HISS": 4.6, "HSE06, relaxed": 5.5}, "range_in_decades": 1.2, "H's_rate_over_D's": 2.0}}}]}, {"charge": "−1", "start": {"hydrogen_is": "H on metal", "hydrogen": [{"nearest_O_Å": 2.439, "its_metals": "Zn at 1.65 Å (3 O), Ga at 2.03 Å (4 O), Zn at 2.05 Å (4 O)", "Bader_charge_e": -0.46}]}, "search": "22 relaxations at neighbouring places, 18 NEBs and 24 saddles", "ionising": "It can give electrons to the conduction band, as it becomes a hydroxyl. In r²SCAN the lowest such way found has its top 1.06 eV over the start. That is only an upper bound, and has no rate, since the band lies well over its true edge at this k-point.", "hops": [{"hop": "H moves among the metals", "saddles_on_the_way": 1, "H_moves_Å": [2.1], "film's_change": {"furthest_move": "O by 1.61 Å", "move_over_0.5_Å": "7 O", "bonds_broken": "4 In–O, 1 Ga–O and 1 Zn–O", "bonds_made": "2 In–O and 2 Zn–O"}, "saddle": {"its_unstable_mode_moves_most": "O", "hydrogen": [{"nearest_O_Å": 2.394, "its_metals": "Zn at 1.73 Å (4 O), Zn at 1.87 Å (4 O)", "Bader_charge_e": -0.47}], "moving_O's_metals": "Ga at 1.81 Å (4 O), Zn at 2.03 Å (4 O), Zn at 2.25 Å (4 O)", "atoms_within_3.5_Å_of_the_moving_O_xyz": "O 0.00 0.00 0.00; Ga 1.59 -0.39 0.77; Zn 0.34 -1.15 -1.63; Zn -1.01 -1.82 0.87; H 0.23 -2.37 -0.22; O 2.64 1.14 0.85; Zn 1.43 2.63 0.35; O -1.53 -1.56 -2.14; In -2.52 0.24 -1.82; O 2.86 -1.27 -0.34; O 1.67 -1.33 2.38; O 1.13 -0.02 -3.03; O -2.04 -0.95 2.37", "imaginary_wavenumber_cm⁻¹": 72}, "end": {"hydrogen_is": "H on metal", "hydrogen": [{"nearest_O_Å": 2.403, "its_metals": "In at 1.95 Å (5 O), Zn at 1.99 Å (4 O)", "Bader_charge_e": -0.5}]}, "end_over_the_start_eV": {"r²SCAN": 0.38, "HSE06": 0.18, "DD-PBE0": 0.15, "HISS": -0.1, "HSE06, relaxed": 0.18}, "barrier_eV": {"r²SCAN": 0.77, "HSE06": 0.69, "DD-PBE0": 0.68, "HISS": 0.58, "HSE06, relaxed": 0.7}, "barrier's_range_across_methods": {"eV": 0.19, "percent_of_their_mean": 28}, "repeats": [{"method": "Exact exchange with RPA correlation in our DFT code, on r²SCAN's orbitals, with a screening cutoff of 200 eV and at the same k-point and structures. The program warns of so coarse a mesh, but in one InGaZnO₄ cell a 2×2×2 one moved a level and two barriers by under 0.01 eV (about 1% of a barrier).", "barrier_eV": 0.71}], "zero-point_change_eV": 0.02, "rates": {"100 °C": {"prefactor_THz": 15.0, "log10_of_the_rate_per_second": {"r²SCAN": 2.7, "HSE06": 3.8, "DD-PBE0": 4.0, "HISS": 5.3, "HSE06, relaxed": 3.8}, "range_in_decades": 2.6, "H's_rate_over_D's": 1.0}, "250 °C": {"prefactor_THz": 19.0, "log10_of_the_rate_per_second": {"r²SCAN": 5.8, "HSE06": 6.6, "DD-PBE0": 6.7, "HISS": 7.6, "HSE06, relaxed": 6.6}, "range_in_decades": 1.8, "H's_rate_over_D's": 1.0}, "400 °C": {"prefactor_THz": 20.0, "log10_of_the_rate_per_second": {"r²SCAN": 7.5, "HSE06": 8.1, "DD-PBE0": 8.2, "HISS": 8.9, "HSE06, relaxed": 8.1}, "range_in_decades": 1.4, "H's_rate_over_D's": 1.0}}}, {"hop": "H moves among the metals", "saddles_on_the_way": 1, "H_moves_Å": [2.62], "film's_change": {"furthest_move": "O by 1.76 Å", "move_over_0.5_Å": "5 O, 1 Ga and 1 In", "bonds_broken": "1 In–O and 2 Zn–O", "bonds_made": "2 In–O, 1 Ga–O and 1 Zn–O"}, "saddle": {"its_unstable_mode_moves_most": "O", "hydrogen": [{"nearest_O_Å": 2.658, "its_metals": "Zn at 1.56 Å (2 O), In at 2.37 Å (5 O)", "Bader_charge_e": -0.36}], "moving_O's_metals": "Ga at 1.79 Å (4 O), Zn at 1.92 Å (4 O)", "atoms_within_3.5_Å_of_the_moving_O_xyz": "O 0.00 0.00 0.00; Ga 1.32 -0.58 1.06; Zn 0.16 -1.12 -1.55; H -1.69 -1.14 1.74; Zn 1.20 2.38 0.65; O 2.43 0.95 1.16; O -1.73 -1.76 -1.74; O 2.63 -1.49 0.02; In -2.69 0.10 -1.46; O 1.08 -0.09 -2.89; O 1.38 -1.53 2.65; Zn -1.75 -2.66 1.40", "imaginary_wavenumber_cm⁻¹": 39}, "end": {"hydrogen_is": "H on metal", "hydrogen": [{"nearest_O_Å": 2.417, "its_metals": "Zn at 1.69 Å (3 O), In at 1.94 Å (5 O)", "Bader_charge_e": -0.44}]}, "end_over_the_start_eV": {"r²SCAN": 0.24, "HSE06": 0.33, "DD-PBE0": 0.31, "HISS": 0.27, "HSE06, relaxed": 0.29}, "barrier_eV": {"r²SCAN": 0.82, "HSE06": 0.99, "DD-PBE0": 1.0, "HISS": 1.1}, "barrier's_range_across_methods": {"eV": 0.28, "percent_of_their_mean": 28}, "zero-point_change_eV": -0.03, "rates": {"100 °C": {"prefactor_THz": 5.7, "log10_of_the_rate_per_second": {"r²SCAN": 1.7, "HSE06": -0.6, "DD-PBE0": -0.7, "HISS": -2.1}, "range_in_decades": 3.8, "H's_rate_over_D's": 1.0}, "250 °C": {"prefactor_THz": 5.3, "log10_of_the_rate_per_second": {"r²SCAN": 4.8, "HSE06": 3.2, "DD-PBE0": 3.1, "HISS": 2.1}, "range_in_decades": 2.7, "H's_rate_over_D's": 1.0}, "400 °C": {"prefactor_THz": 5.2, "log10_of_the_rate_per_second": {"r²SCAN": 6.6, "HSE06": 5.3, "DD-PBE0": 5.3, "HISS": 4.5}, "range_in_decades": 2.1, "H's_rate_over_D's": 1.0}}, "notes": ["At the saddle, a run in relaxed HSE06 failed."]}]}], "note_on_the_runs": "A run of rough relaxations has up to four, with the time of all and the steps of the longest.", "run_times": ["rough r²SCAN relaxations of a search, in our DFT code, 11 runs (162 atoms): 83 to 458 s each on 8 vCPUs (AMD EPYC, Intel Xeon).", "rough r²SCAN bands, with their saddles and descents, in our DFT code, 44 runs (162 atoms): 126 to 1,938 s each on 8 vCPUs (AMD EPYC, Intel Xeon).", "r²SCAN saddle search and single point, in our DFT code, 6 runs (162 atoms): 258 to 731 s each on 8 vCPUs (AMD EPYC).", "single points in HSE06, DD-PBE0, HISS, with the search for lower states, in our DFT code, 10 runs (162 atoms): 37 to 55 s each on one H200.", "HSE06 saddle search and single point, in our DFT code, 4 runs (162 atoms): 27 to 36 s each on one H200.", "r²SCAN relaxation and single point, in our DFT code, 5 runs (162 atoms): 199 to 263 s each on 8 vCPUs (AMD EPYC).", "HSE06 relaxation and single point, in our DFT code, 5 runs (162 atoms): 20 to 29 s each on one H200.", "the whole cell's rough r²SCAN force constants, by finite differences, in our DFT code, 7 runs (162 atoms): 159 to 198 s each on one H200.", "single point with r²SCAN, then the RPA, in our DFT code, 4 runs (162 atoms): 82 to 92 s each on one H200.", "the whole cell's rough r²SCAN force constants, by finite differences, in our DFT code, 2 runs (162 atoms): 166 to 181 s each on one H100.", "single points in r²SCAN, HSE06, DD-PBE0, HISS, with the search for lower states, in our DFT code, 4 runs (162 atoms): 41 to 51 s each on one H100."]}